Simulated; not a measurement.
{"formula": "AgSbS", "space_group": "Pnma", "property": "infrared spectrum", "method": {"name": "r²SCAN+rVV10, from the harmonic vibrations at Γ and the Born charges, with the response to a field in r²SCAN", "program": "dft", "known_error": "In our tests of r²SCAN on 200 measured infrared and Raman lines of 41 crystals, half of the frequencies were within 1.6% and nine in ten within 7%, soft ones worst, but no intensity was compared with a measurement."}, "notes": ["By symmetry, the optical modes are 6Ag + 3B1g + 6B2g + 3B3g, seen in Raman spectra alone; 5B1u + 2B2u + 5B3u, seen in infrared spectra alone; and 3Au, seen in neither.", "Only a few kinds of bond are examined in naming a mode's motion, so it may also stretch others.", "The lines are at their harmonic, transverse frequencies. Stability away from Γ wasn't calculated. Intensities are areas, averaged over directions and for a mole of the formula as it's written. A relative one has the largest as 100, and is null where symmetry forbids the line. Brackets give the direction of the field that is absorbed. Only the main shares of the kinetic energy are given.", "The values leave out spin–orbit coupling.", "The remaining notes are on the crystal's structure and ground state.", "r²SCAN+rVV10 puts Cu's and Ag's filled d levels too high, so such a compound's gap is typically 0.6 to 1.1 eV too narrow, and can close."], "caution": "Some of these results are doubtful; see the notes after them.", "structure": {"cell": {"a": 12.358, "b": 4.201, "c": 6.147}, "sites": [["Ag", "4c", 0.1783, 0.25, 0.0322], ["Sb", "4c", 0.0155, 0.25, 0.3434], ["S", "4c", 0.3328, 0.25, 0.3035]], "relaxed_in": "r²SCAN+rVV10", "starting_structure": "a calculated one from the Alexandria database"}, "values": {"infrared_active_lines": 12, "strongest_line_cm-1": null}, "ground_state": {"method": "r²SCAN+rVV10", "program": "dft", "energy_above_hull_meV_per_atom": 72, "magnetic_order": "none"}, "notes_on_the_results": {"notes": ["In r²SCAN+rVV10 the least direct gap is only 0.29 eV, under our limit of 0.3 eV, below which the response to a field may not be converged. So the spectrum's numbers are only as calculated, and none but the number of lines counts as a value.", "The Born charges, as means over directions and each element's atoms, are 1.24 for Ag, 0.69 for Sb and −1.93 for S. A line's dipole needn't follow from the mean Born charges, since their principal values run from 0.26 to 1.51 for Sb and from −2.57 to −1.53 for S.", "The lowest frequency is too near zero to tell whether the crystal would distort, since for such a vibration a real one under 20 cm⁻¹ can't be told from an imaginary one."]}, "run_times": {"this_property": ["r²SCAN+rVV10 finite-difference Γ-point phonons with their ground state (12 atoms, 150 k-points): 2.0 min on 16 vCPUs (AMD EPYC).", "r²SCAN DFPT permittivity and Born charges with their ground state (12 atoms, 150 k-points, further k-points of its own for the field's response): 97 s on 16 vCPUs (AMD EPYC).", "Together these used 59 vCPU-minutes."]}}